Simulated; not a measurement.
{"formula": "Cu2Au7", "space_group": "P-62m", "property": "plasma frequency and Fermi velocity", "method": {"name": "r²SCAN", "program": "The DFT code and BoltzTraP2 26.3.1", "known_error": "In our tests on 28 metals, its plasma frequencies missed the measured ones by 13% in the median and were mostly too high, most of all in the magnets Fe and FeSn, at 1.7 and 2.6 times the measured."}, "notes": ["BoltzTraP2 interpolated the bands from 792 irreducible k-points. The sums over the Fermi surface are at 300 K, without spin–orbit coupling. The plasma frequency is Drude's, unscreened. All electrons are taken to have one mean free path λ, which isn't calculated. Correlations that make electrons heavier are left out."], "caution": "The crystal's structure or ground state is in some doubt; see the notes after the results.", "structure": {"cell": {"a": 7.75, "c": 2.842}, "sites": [["Cu", "2c", "1/3", "2/3", 0], ["Au", "1b", 0, 0, 0.5], ["Au", "3f", 0.3155, 0, 0], ["Au", "3g", 0.6303, 0, 0.5]], "relaxed_in": "r²SCAN", "starting_structure": "a calculated one from the Alexandria database"}, "values": {"plasma_frequency_eV": 7.13, "rms_fermi_velocity_1e5_m_per_s": 10.7, "resistivity_times_mean_free_path_1e-16_ohm_m2": 10.9, "lowest_plasma_frequency_eV": 6.7, "highest_plasma_frequency_eV": 7.91, "resistivity_times_mean_free_path_along_best_axis_1e-16_ohm_m2": 8.47, "resistivity_times_mean_free_path_along_worst_axis_1e-16_ohm_m2": 12.6}, "ground_state": {"method": "r²SCAN", "program": "dft", "energy_above_hull_meV_per_atom": 45, "magnetic_order": "none"}, "notes_on_the_results": {"notes": ["The plasma frequency is 6.70 eV in the ab plane and 7.91 along c, with a root mean square of 7.13. On their own k-mesh, these sums have 0.28 states per eV and atom at the Fermi level.", "The resistivity times λ is 12.6 × 10⁻¹⁶ Ω m² in the ab plane and 8.47 along c, with a harmonic mean of 10.9.", "The remaining notes are on the crystal's structure and ground state.", "Another structure of this formula, one from Alexandria in space group P-31m, lies 16 meV per atom below the crystal."]}, "run_times": {"this_property": ["r²SCAN single point with band energies, 2 runs (9 atoms, 350 k-points): 23 s (bands at 63 k-points) and 35 s (bands at 144 k-points) on 4 vCPUs (Intel Xeon).", "r²SCAN single point with band energies, 5 runs (9 atoms, 350 k-points): from 18 s (bands at 323 k-points) to 39 s (bands at 792 k-points) on 16 vCPUs, summing to 1.9 min.", "BoltzTraP2, band interpolation and Boltzmann transport, 4 runs (9 atoms, 7 bands): from 12 s (63 irreducible k-points) to 22 s (792 irreducible k-points) on 4 vCPUs (Intel Xeon), summing to 65 s.", "Together these used 39 vCPU-minutes."]}}